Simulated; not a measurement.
{"formula": "AgAu6Zn2", "space_group": "C2/m", "property": "electric field gradients and quadrupole couplings", "method": {"name": "r²SCAN", "program": "dft", "known_error": "These runs use's own PAW data, which differ from the ground state's."}, "notes": ["The gradients are for atoms at rest. Vzz is the tensor's principal value of largest size. A coupling is the size of eQVzz/h, for the isotope's tabulated quadrupole moment Q (Stone, IAEA, INDC(NDS)-0833, 2021). A site's number counts its element's sites in the structure's order.", "Spin–orbit coupling is left out, which can move the gradients at and beside Au. In our tests it moved some heavy elements' by next to nothing, and Bi's in Bi₂Se₃ by over half."], "caution": "Some of these results are doubtful; see the notes after them.", "structure": {"cell": {"a": 9.022, "b": 4.27, "c": 8.435, "beta": 111.65}, "sites": [["Ag", "2a", 0, 0, 0], ["Au", "4i", 0.0122, 0, 0.6735], ["Au", "4i", 0.3444, 0, 0.0945], ["Au", "4i", 0.3252, 0, 0.4357], ["Zn", "4i", 0.3322, 0, 0.7644]], "relaxed_in": "r²SCAN", "starting_structure": "a calculated one from the Alexandria database"}, "values": {"sites": {"Ag": {"Vzz_1e21_V_per_m2": 5.73, "asymmetry": 0.97}, "Au1": {"Vzz_1e21_V_per_m2": 3.21, "asymmetry": 0.86, "Vzz_axis": "along a", "isotope": "197Au", "quadrupole_coupling_size_MHz": 42.4, "highest_NQR_line_MHz": 23.7}, "Au2": {"Vzz_1e21_V_per_m2": 9.03, "asymmetry": 0.85, "Vzz_axis": "at 52° to its shortest bond (to Zn)", "isotope": "197Au", "quadrupole_coupling_size_MHz": 119, "highest_NQR_line_MHz": 66.5}, "Au3": {"Vzz_1e21_V_per_m2": 7.03, "asymmetry": 0.5, "Vzz_axis": "at 22° to its shortest bond (to Zn)", "isotope": "197Au", "quadrupole_coupling_size_MHz": 92.9, "highest_NQR_line_MHz": 48.4}, "Zn": {"Vzz_1e21_V_per_m2": -1.72, "asymmetry": 0.77, "isotope": "67Zn", "quadrupole_coupling_size_MHz": 5.07, "highest_NQR_line_MHz": 1.39}}}, "ground_state": {"method": "r²SCAN", "program": "dft", "energy_above_hull_meV_per_atom": 26, "magnetic_order": "none"}, "notes_on_the_results": {"notes": ["At Au1, a coarser mesh of k-points changes the gradient by 9%.", "By Löwdin's projections in the DFT code, Au1's d orbitals hold 9.78 electrons, and dxy + dx²−y² − (dxz + dyz)/2 − dz² is +0.01, with z along the axis of Vzz; Au2's d orbitals hold 9.78 electrons, and dxy + dx²−y² − (dxz + dyz)/2 − dz² is −0.01, with z along the axis of Vzz; Au3's d orbitals hold 9.79 electrons, and dxy + dx²−y² − (dxz + dyz)/2 − dz² is 0.00, with z along the axis of Vzz. These counts move charge from anions to cations, so they compare only between sites with like neighbours, and to about 0.03 electron. A positive imbalance makes Vzz more positive, but uneven p orbitals, which aren't counted, often outweigh it.", "The gradient at Au1, Au2 and Au3 is less sure than the known error says. Those of linear gold(I) were 11 to 38% too small, and those of square-planar gold(III) up to 1.9 mm/s off, most of all where the measured one is near zero.", "At Ag and Zn, a coarser mesh of k-points may change the gradient by up to a quarter, or by 0.04 × 10²¹ V/m² where it is small.", "Where the asymmetry is near 1, Vzz's sign and axis say little."]}, "run_times": {"this_property": ["r²SCAN single point with electric field gradients (9 atoms, 2,700 k-points): 90 s on 16 vCPUs (Intel Xeon).", "r²SCAN single point with electric field gradients on a coarser k-mesh as a check (9 atoms, 1,344 k-points): 1.7 min on 4 vCPUs (Intel Xeon).", "r²SCAN single point (9 atoms, 648 k-points): 20 s on 16 vCPUs (AMD EPYC).", "Together these used 36 vCPU-minutes."]}}